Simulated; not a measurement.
{"formula": "Cs2Mg3SnAs4", "space_group": "Cm", "property": "orbital make-up of the electronic states", "method": {"name": "r²SCAN+rVV10, with Löwdin's projections of the states", "program": "our DFT code", "known_error": "In our tests on 61 crystals, our DFT code and VASP agreed within 0.05 eV on a centre and 1 point on a share nine times in ten, but another choice of orbitals often changes a share by 10 to 60% of itself, and typically moves a centre by 0.1 eV, or by 0.3 for an early metal's d and 0.7 for a metal's p."}, "notes": ["Our DFT code projects the states on free atoms' orbitals, made orthogonal by Löwdin's method, and our own script averages over energy, so counts and shares are approximate.", "A shell's centre is the mean energy of the middle 80% of its filled states, over all its element's atoms, and its marks are the means around their 10% and 90% points. Its count includes its share of the bonds, so a formally empty shell has one too.", "Energies are from the valence-band top, and states are counted down to −17 eV. A shell may have gaps between its marks, so its centre is a mean and needn't be a level. Weight in a distant band can pull a mark far out, and the centre too.", "The shares of the highest filled and the lowest empty state are means over any states that are degenerate with them. Those within 0.3 eV can differ, since a flatter band nearby can outweigh that state.", "The rest of the states lies in shells that aren't named, such as most elements' outer s, or in no orbital, as between the atoms. Most metals' empty p shells aren't projected on, so their neighbours' counts and shares take in part of that weight.", "The empty d shell of Cs isn't projected on, so the other atoms' shares take in part of that weight.", "These states are calculated without spin–orbit coupling, which would split Cs 5p and Sn 5p, and could mix or swap the make-up of the band edges."], "caution": "The crystal's structure or ground state is in some doubt; see the notes after the results.", "values": {"filled_shells": {"Cs 5p": {"electrons_per_atom": 6.0, "centre_eV": -9.05, "lower_mark_eV": -9.7, "upper_mark_eV": -8.7}, "Sn 5s": {"electrons_per_atom": 1.3, "centre_eV": -7.88, "lower_mark_eV": -11.6, "upper_mark_eV": -6.0}, "Sn 5p": {"electrons_per_atom": 2.3, "centre_eV": null, "lower_mark_eV": null, "upper_mark_eV": -2.0}, "As 4s": {"electrons_per_atom": 1.8, "centre_eV": -9.97, "lower_mark_eV": -11.3, "upper_mark_eV": -6.2}, "As 4p": {"electrons_per_atom": 4.5, "centre_eV": -1.72, "lower_mark_eV": -4.0, "upper_mark_eV": -0.5}}, "shares_within_0.3_eV_of_the_valence_band_top_percent": {"As 4p": 95, "the rest": 4}, "shares_within_0.3_eV_of_the_conduction_band_bottom_percent": {"As 4p": 42, "Sn 5s": 21, "Sn 5p": 15, "As 4s": 8, "the rest": 14}, "shares_of_the_highest_filled_state_percent": {"As 4p": 97, "the rest": 3}, "shares_of_the_lowest_empty_state_percent": {"As 4p": 45, "Sn 5s": 19, "As 4s": 11, "Sn 5p": 10, "the rest": 16}}, "structure": {"cell": {"a": 19.225, "b": 4.409, "c": 7.654, "beta": 113.5}, "sites": [["Cs", "2a", 0, 0, 0], ["Cs", "2a", 0.4961, 0, 0.5054], ["Mg", "2a", 0.1826, 0, 0.8412], ["Mg", "2a", 0.2907, 0, 0.615], ["Mg", "2a", 0.6804, 0, 0.3628], ["Sn", "2a", 0.7994, 0, 0.1513], ["As", "2a", 0.1407, 0, 0.4767], ["As", "2a", 0.3457, 0, 0.014], ["As", "2a", 0.6509, 0, 0.9892], ["As", "2a", 0.8447, 0, 0.5215]], "relaxed_in": "r²SCAN+rVV10", "starting_structure": "a calculated one, made by putting other elements into a structure from the Materials Project or the Crystallography Open Database and relaxing it with the learned potential PET-OMat"}, "ground_state": {"method": "r²SCAN+rVV10", "program": "our DFT code", "energy_above_hull_meV_per_atom": 3, "magnetic_order": "none"}, "notes_on_the_results": {"notes": ["Part of Sn 5p lies far down, among the s bands, which pull its lower mark down to −10.5 eV, and can pull its centre too, which comes out at −4.32 eV, so neither is given as a value.", "The highest energy at which Cs 5p holds most of the states is −8.50 eV, and the next band begins 1.50 eV above that.", "The remaining notes are on the crystal's structure and ground state.", "In r²SCAN+rVV10, a gap as narrow as this crystal's is often half the real one, or less."]}, "run_times": {"this_property": ["Our DFT code, r²SCAN+rVV10 single point with density of states (10 atoms, 320 k-points, 1,352-point k-mesh for the density of states): 63 s on 16 vCPUs (AMD EPYC)."]}}